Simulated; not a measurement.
{"formula": "Zn4Se3S", "space_group": "P-43m", "property": "point defect", "of": {"defect": "Al on Zn's site"}, "method": {"name": "HSE06 supercell at one k-point, with the atoms relaxed from where r²SCAN left them after a search in PBEsol, and corrected for its size, with r²SCAN's changes of energy in a larger supercell of 96 atoms", "program": "VASP 6.6.1, with our DFT code for the band gap and the permittivities, and pydefect 0.10.1 for the correction", "known_error": "Twenty donors' levels were 0.13 eV from measured ones on average, but the eight deeper than 0.1 eV were 0.3 off and the worst 1.2; those tests had no larger supercell and no relaxation in the hybrid."}, "notes": ["Charges from +1 to −1 were calculated, in a supercell of 48 atoms whose images lie 9.7 Å apart. There, at one mean-value k-point, away from Γ, VASP relaxed ten defect structures with PBEsol, and then, with r²SCAN, the best at each charge that the defect held. A relaxation stops, often at its first step in the second functional, once it is predicted to gain under 4 meV more in the first or 8 meV in the second, and that gain is counted. One that runs out of steps may have up to 50 meV left. The size correction (after Kumagai and Oba) uses a static permittivity of 9.3.", "A DX centre isn't ruled out, since the search has missed that deep state of charge −1 in other such donors. Only the nearest neighbours are listed, so longer bonds may be left out.", "The remaining notes are on the crystal's structure and ground state.", "The gap in r²SCAN is typically 20 to 30% too narrow, by our tests."], "caution": "Some of these results are doubtful; see the notes after them.", "values": {"host_band_gap_eV": 2.58, "stable_charges": [1, 0], "transition_levels": [{"charges": "+1/0", "above_valence_band_eV": 2.56, "below_conduction_band_eV": 0.02, "kind": "shallow donor"}]}, "structure": {"cell": {"a": 5.597}, "sites": [["Zn", "4e", 0.2436, 0.2436, 0.2436], ["Se", "3c", 0, 0.5, 0.5], ["S", "1a", 0, 0, 0]], "relaxed_in": "r²SCAN", "starting_structure": "an ordered model of a disordered alloy, made by putting other elements into a structure from the Materials Project or the Crystallography Open Database and relaxing it with the learned potential PET-OMat"}, "ground_state": {"method": "r²SCAN", "program": "our DFT code", "energy_above_hull_meV_per_atom": 7, "magnetic_order": "none"}, "notes_on_the_results": {"notes": ["VASP then relaxed the perfect cell and three of the defect's structures in HSE06, on the same lattice. The perfect cell's atoms hardly moved. The valence-band top is the perfect cell's highest level, moved by r²SCAN's step from its k-point to the true top, and the gap of 2.6 eV is HSE06's by our DFT code.", "With r²SCAN, VASP also relaxed the states that are stable or nearly so in a larger supercell, of 96 atoms whose images lie 13.7 Å apart, and corrected them likewise. That changed their energies by −0.01 eV at +1. HSE06 wasn't run in that cell, and its energies at those charges are given the same changes.", "As the Fermi level rises through the gap, the defect's charge goes from +1 to 0. (+1/0) is shallow: no deeper state of its electron was found, and a hydrogen-like model with a calculated band mass of 0.15 free-electron masses binds it by roughly 0.024 eV. No negative state was found to be stable in the gap.", "Counting from the valence-band top, the study from r²SCAN's energies, in the same gap, has (+1/0) shallow, about 0.024 eV from the conduction-band bottom by a hydrogen-like model.", "At a charge of +1, it has 1 S at 2.29 Å and 3 Se at 2.40 Å, where Zn had 1 S at 2.36 Å and 3 Se at 2.45 Å.", "The defect's own relaxation in HSE06 gained 0.00 eV at +1, 0.01 eV at 0 and 0.01 eV at −1.", "A shallow level's depth isn't the hybrid's own, since the model takes its mass and permittivity from the study in r²SCAN. HSE06 often makes so wide a gap too narrow, by a few tenths of an eV or, in the widest, by over 2 eV, so levels may lie further from one edge or both than is given, and one just inside the true gap may be missed."]}, "run_times": {"this_property": ["Our DFT code, r²SCAN single point (8 atoms, 54 k-points): 5 s on 4 vCPUs (AMD EPYC).", "Our DFT code, HSE06 single point (8 atoms, 54 k-points): 9 s on 16 vCPUs (AMD EPYC).", "Our DFT code, r²SCAN single point with band energies (8 atoms, 108 k-points, bands at 4 k-points): 7 s on 4 vCPUs (AMD EPYC).", "Our DFT code, r²SCAN DFPT Γ-point phonons, permittivity and Born charges with their ground state (8 atoms, 5×5×5 k-mesh, 5×5×5 k-mesh for the density and further k-points of its own for the field's response): 20 s on 16 vCPUs (AMD EPYC).", "pydefect, finite-size charge corrections, 13 runs: 2 to 3 s each on 4 vCPUs (AMD EPYC), summing to 28 s.", "Its runs, timed or not, include those on the perfect crystal, and the semilocal search for the defect's structures."]}}